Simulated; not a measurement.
{"molecule": "Ta(NH2)3", "what": "The cross section and rate for the ionisation of triamidotantalum by electrons, with its polarisability, in the gas", "formula": "H6N3Ta", "ligands": {"NH2": "amido"}, "about": "Each species is calculated as one molecule in vacuum, in its lowest form found. Molecules are chosen to fill series, and some have never been made.", "series": ["The ions of M(NH2)3, in the gas", "The ions of TaX3, in the gas", "The ions of TaF₃₋ₙ(NH2)ₙ, in the gas", "The ions of TaCl₃₋ₙ(NH2)ₙ, in the gas", "The ions of Ta(NH2)ₙ, in the gas"], "method": {"structure": "The lowest form found of the neutral, a singlet, from starts that the learned potential OrbMol-v2 proposed. It was relaxed in ωB97X-D3(BJ), in PySCF.", "cross_section": "The binary-encounter-Bethe (BEB) model of Kim and Rudd (Phys. Rev. A 50, 3954), a formula with no fitted constant, on the binding and kinetic energies of Hartree–Fock orbitals from PySCF 2.15.1. Those are in def2-TZVP. The level with the largest share (100%) of the orbital that ωB97X-D3(BJ)'s ion lacks is moved to ωB97M-V's vertical ionisation energy, as is any that lies above that, and the others keep Hartree–Fock's energies, which are often too deep. The rates depend strongly on those levels, so they're rougher than the peak. It's the total over all the ions that a collision gives, but leaves out excitation followed by autoionisation. Orbitals of like energies are listed together. Atoms beyond Ne have that basis uncontracted, and SBKJC core potentials, after Huo and Kim (Chem. Phys. Lett. 319, 576). Ionisation from those cores is left out.", "on_G₀W₀'s_levels": "The same sum, on ωB97X-D3(BJ)'s orbitals in that basis, with their binding energies from PySCF's G₀W₀ (density-fitted, by analytic continuation), and with no level moved. Each estimates a band of the photoelectron spectrum, without spin–orbit coupling, though beyond about 20 eV a real band often breaks up into satellites. Levels that DFT puts deeper than 40 eV only keep DFT's energies, and are marked so. A level's make-up is Löwdin's, in the free atoms' orbitals.", "dipole_and_polarisability": "ωB97M-V without its VV10 term, in PySCF, with all electrons in x2c-TZVPPall and diffuse functions. The polarisability is the electronic part alone, from the dipole in small static fields."}, "checks_against_measurements": ["On 1 measured peak cross section of a transition metal's compound, BEB on Hartree–Fock's levels is off by 0.30 Å² (2.0%), but that is too few to judge. BEB on G₀W₀'s levels is off by 9.7%.", "The rates, and the cross sections away from the peak, aren't checked.", "On 23 measured first photoelectron bands of transition metals' compounds (mostly closed shells), G₀W₀ is off by a mean of 0.25 eV (2.6%) and at most 0.7 eV, which passes the limit of 5% that was set beforehand. Their deeper levels aren't checked.", "On 16 measured polarisabilities (of hydrides, halides, three metallocenes and OsO4), ωB97M-V is off by a mean of 0.31 Å³ (3.6%), which passes the limit of 6% that was set beforehand, as do its trends. It had no case like this one, so this counts as unchecked."], "vertical_ionisation_energy_eV": {"ωB97M-V": 5.89, "PBE0-D3(BJ)": 5.72, "r²SCAN-D4": 5.61, "B2GP-PLYP-D3(BJ)": 5.82, "CCSD(T)": 5.92}, "Hartree–Fock_orbitals_[binding_eV,kinetic_eV,electrons]": [[6.2, 27.0, 2, "moved to the ionisation energy"], [11.0, 38.4, 4], [11.2, 37.9, 2], [14.6, 44.9, 4], [15.8, 40.1, 2], [17.6, 34.9, 6], [30.0, 50.7, 6], [48.9, 46.2, 6], [87.7, 36.0, 2], [422.6, 601.9, 6]], "BEB_cross_section_Å²": {"8 eV": 1.1, "10 eV": 1.99, "12 eV": 2.95, "15 eV": 4.58, "20 eV": 7.26, "30 eV": 10.8, "50 eV": 13.5, "70 eV": 13.9, "100 eV": 13.3, "200 eV": 10.5, "500 eV": 6.13, "1000 eV": 3.71}, "its_peak": {"eV": 68, "Å²": 13.9}, "BEB_rate_coefficient_for_Maxwellian_electrons_m³_per_s": {"kT = 2 eV": {"value": 2.5e-15, "with_the_methods'_highest_and_lowest_ionisation_energies": [2.4e-15, 3e-15]}, "kT = 3 eV": {"value": 9.6e-15, "with_the_methods'_highest_and_lowest_ionisation_energies": [9.5e-15, 1.1e-14]}, "kT = 5 eV": {"value": 3.6e-14, "with_the_methods'_highest_and_lowest_ionisation_energies": [3.5e-14, 3.9e-14]}, "kT = 10 eV": {"value": 1.3e-13, "with_the_methods'_highest_and_lowest_ionisation_energies": [1.3e-13, 1.3e-13]}}, "on_G₀W₀'s_levels": {"G₀W₀_levels_[binding_eV,kinetic_eV,electrons,make-up]": [[5.5, 26.3, 2, "62% Ta 5d, 36% Ta 6s"], [10.0, 39.6, 4, "92% N 2p"], [10.2, 39.0, 2, "81% N 2p"], [13.2, 46.1, 4, "68% N 2p"], [14.3, 40.6, 2, "71% N 2p"], [16.5, 35.7, 6, "65% N 2p, 31% H 1s"], [26.0, 51.4, 6, "61% N 2s, 29% H 1s"], [44.1, 46.4, 4, "98% Ta 5p", "DFT's"], [44.7, 46.0, 2, "96% Ta 5p", "DFT's"], [78.7, 36.5, 2, "97% Ta 5s", "DFT's"], [391.5, 601.4, 6, "100% N 1s", "DFT's"]], "BEB_cross_section_Å²": {"8 eV": 1.51, "10 eV": 2.5, "12 eV": 3.9, "15 eV": 5.89, "20 eV": 9.01, "30 eV": 12.9, "50 eV": 15.6, "70 eV": 15.9, "100 eV": 15.1, "200 eV": 11.8, "500 eV": 6.83, "1000 eV": 4.12}, "its_peak": {"eV": 64, "Å²": 15.9}, "BEB_rate_coefficient_for_Maxwellian_electrons_m³_per_s": {"kT = 2 eV": 3.4e-15, "kT = 3 eV": 1.3e-14, "kT = 5 eV": 4.5e-14, "kT = 10 eV": 1.5e-13}, "agreement": "Its first level, at 5.53 eV, is 5% below ωB97M-V's vertical ionisation energy without its spin–orbit shift. Its peak is 15% above that on Hartree–Fock's levels, and its rate at kT = 3 eV is 32% above theirs."}, "in_ωB97M-V": {"dipole_moment_D": 0.17, "mean_polarisability_Å³": 13.5}, "atoms_in_ωB97X-D3(BJ)_Å": "Ta 0.000 0.000 0.000; N -1.281 -0.659 1.340; H -1.203 -0.484 2.333; H -2.102 -1.219 1.161; N -0.247 -0.449 -1.894; H -0.779 0.104 -2.551; H 0.154 -1.273 -2.324; N 1.512 1.132 0.551; H 2.201 1.552 -0.056; H 1.715 1.377 1.511", "run_times": ["ωB97X-D3(BJ) relaxations of a neutral species, with its vibrations, and its single points in four functionals and with spin–orbit coupling, and its ions at that structure, its Hartree–Fock orbitals and its dipole in small fields, in PySCF (10 atoms): 1,066 s on 4 vCPUs (AMD EPYC).", "ωB97X-D3(BJ) single points of a neutral and its cation, with the neutral's Hartree–Fock orbitals and G0W0 levels, in PySCF (10 atoms): 30 s on 4 vCPUs (Intel Xeon)."]}